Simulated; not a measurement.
{"formula": "Rb4AuOBr", "space_group": "I4mm", "property": "electric field gradients and quadrupole couplings", "method": {"name": "r²SCAN+rVV10", "program": "dft", "known_error": "These runs use's own PAW data, which differ from the ground state's."}, "notes": ["The gradients are for atoms at rest. Vzz is the tensor's principal value of largest size. A coupling is the size of eQVzz/h, for the isotope's tabulated quadrupole moment Q (Stone, IAEA, INDC(NDS)-0833, 2021). A site's number counts its element's sites in the structure's order.", "Spin–orbit coupling is left out, which can move the gradients at and beside Au. In our tests it moved some heavy elements' by next to nothing, and Bi's in Bi₂Se₃ by over half."], "caution": "The crystal's structure or ground state is in some doubt; see the notes after the results.", "structure": {"cell": {"a": 5.392, "c": 17.101}, "sites": [["Rb", "2a", 0, 0, 0], ["Rb", "2a", 0, 0, 0.3122], ["Rb", "4b", 0, 0.5, 0.1545], ["Au", "2a", 0, 0, 0.7972], ["O", "2a", 0, 0, 0.1554], ["Br", "2a", 0, 0, 0.5149]], "relaxed_in": "r²SCAN+rVV10", "starting_structure": "a calculated one from the Alexandria database"}, "values": {"sites": {"Rb1": {"Vzz_1e21_V_per_m2": -9.94, "asymmetry": 0.0, "isotope": "87Rb", "quadrupole_coupling_size_MHz": 32.1, "highest_NQR_line_MHz": 16.0}, "Rb2": {"Vzz_1e21_V_per_m2": -10.6, "asymmetry": 0.0, "isotope": "87Rb", "quadrupole_coupling_size_MHz": 34.2, "highest_NQR_line_MHz": 17.1}, "Rb3": {"Vzz_1e21_V_per_m2": -19.3, "asymmetry": 0.12, "isotope": "87Rb", "quadrupole_coupling_size_MHz": 62.4, "highest_NQR_line_MHz": 31.2}, "Au": {"Vzz_1e21_V_per_m2": -1.04, "asymmetry": 0.0, "Vzz_axis": "along c (towards a neighbouring Rb)", "isotope": "197Au", "quadrupole_coupling_size_MHz": 13.7, "highest_NQR_line_MHz": 6.87}, "O": {"Vzz_1e21_V_per_m2": 1.62, "asymmetry": 0.0, "isotope": "17O", "quadrupole_coupling_size_MHz": 1.0, "highest_NQR_line_MHz": 0.301}, "Br": {"Vzz_1e21_V_per_m2": -2.65, "asymmetry": 0.0, "isotope": "79Br", "quadrupole_coupling_size_MHz": 19.8, "highest_NQR_line_MHz": 9.9}}}, "ground_state": {"method": "r²SCAN+rVV10", "program": "dft", "energy_above_hull_meV_per_atom": 34, "magnetic_order": "none"}, "notes_on_the_results": {"notes": ["By Löwdin's projections in the DFT code, Au's d orbitals hold 9.96 electrons, and dxy + dx²−y² − (dxz + dyz)/2 − dz² is 0.00, with z along the axis of Vzz. These counts move charge from anions to cations, so they compare only between sites with like neighbours, and to about 0.03 electron. A positive imbalance makes Vzz more positive, but uneven p orbitals, which aren't counted, often outweigh it.", "The gradient at Au is less sure than the known error says. Those of linear gold(I) were 11 to 38% too small, and those of square-planar gold(III) up to 1.9 mm/s off, most of all where the measured one is near zero.", "The remaining notes are on the crystal's structure and ground state.", "In our tests on compounds of Rh, Ir, Pd, Pt or Au with oxygen or a halogen, so narrow a gap in r²SCAN+rVV10 was typically 45 to 65% narrower than HSE06's, which may itself be too wide."]}, "run_times": {"this_property": ["r²SCAN+rVV10 single point with electric field gradients (7 atoms, 147 k-points): 19 s on 4 vCPUs (Intel Xeon).", "r²SCAN+rVV10 single point (7 atoms, 147 k-points): 34 s on 4 vCPUs (Intel Xeon).", "Together these used 3.5 vCPU-minutes."]}}